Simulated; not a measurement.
{"formula": "AcSbOS2", "space_group": "P4/nmm", "property": "spin–orbit splittings at the band edges", "method": {"name": "r²SCAN with spin–orbit coupling", "program": "dft", "known_error": "In our tests on 11 semiconductors with no atom heavier than tellurium, r²SCAN's split-off energies were typically 5% under the measured ones (in Carrier and Wei, arXiv:cond-mat/0403409), while its gaps are usually too narrow, and its spin splittings have had only one test against measurement (Sakano et al., arXiv:1205.3005)."}, "notes": ["The bands, and so the gap, were made self-consistent with spin–orbit coupling, with no atom moved.", "The crystal has an inversion, which with time reversal keeps every level twofold, so no band's spins are split.", "Coordinates of k are in the reciprocal axes of the conventional cell."], "caution": "The crystal's structure or ground state is in some doubt; see the notes after the results.", "structure": {"origin_choice": 2, "cell": {"a": 4.066, "c": 13.899}, "sites": [["Ac", "2c", 0.25, 0.25, 0.0972], ["Sb", "2c", 0.25, 0.25, 0.6279], ["O", "2a", 0.75, 0.25, 0], ["S", "2c", 0.25, 0.25, 0.383], ["S", "2c", 0.25, 0.25, 0.7988]], "relaxed_in": "r²SCAN+rVV10", "starting_structure": "a calculated one from the Alexandria database"}, "values": {"r²SCAN_gap_without_the_coupling_eV": 0.45, "r²SCAN_gap_with_the_coupling_eV": 0.35, "valence_top_at": "near k = (0.47, 0, 0)", "conduction_bottom_at": "near k = (0.48, 0, 0)", "valence_spin_splitting_meV": 0, "valence_spin_splitting_coefficient_α_eV_Å": 0, "conduction_spin_splitting_meV": 0, "conduction_spin_splitting_coefficient_α_eV_Å": 0}, "ground_state": {"method": "r²SCAN+rVV10", "program": "dft", "energy_above_hull_meV_per_atom": 16, "magnetic_order": "none"}, "notes_on_the_results": {"notes": ["Without the coupling, neither edge is a threefold level that lies clear of the other bands, so no split-off energy is given.", "The remaining notes are on the crystal's structure and ground state.", "In r²SCAN+rVV10, a gap as narrow as this crystal's is often half the real one, or less."]}, "run_times": {"this_property": ["r²SCAN single point, 2 runs (10 atoms): 11 s (36 k-points) and 21 s (243 k-points) on 4 vCPUs (Intel Xeon).", "r²SCAN single point with band energies, 5 runs (10 atoms, 128 k-points): from 19 s (bands at 1 k-point) to 35 s (bands at 80 k-points) on 4 vCPUs (Intel Xeon), summing to 2.5 min.", "r²SCAN+SOC single point with band energies (10 atoms, 64 k-points, with a search for the band edges over many further k-points): 4.8 min on 16 vCPUs (Intel Xeon).", "Together these used 90 vCPU-minutes."]}}